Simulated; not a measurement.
{"formula": "Ca5MnS6", "space_group": "C2/m", "property": "orbital make-up of the electronic states", "method": {"name": "r²SCAN, with Löwdin's projections of the states", "program": "our DFT code", "known_error": "In our tests on 61 crystals, our DFT code and VASP agreed within 0.05 eV on a centre and 1 point on a share nine times in ten, but another choice of orbitals often changes a share by 10 to 60% of itself, and typically moves a centre by 0.1 eV, or by 0.3 for an early metal's d and 0.7 for a metal's p."}, "notes": ["Our DFT code projects the states on free atoms' orbitals, made orthogonal by Löwdin's method, and our own script averages over energy, so counts and shares are approximate.", "A shell's centre is the mean energy of the middle 80% of its filled states, over all its element's atoms, and its marks are the means around their 10% and 90% points. Its count includes its share of the bonds, so a formally empty shell has one too.", "Energies are from the valence-band top, and states are counted down to −12 eV, or −17 for S 3p. A shell may have gaps between its marks, so its centre is a mean and needn't be a level. Weight in a distant band can pull a mark far out, and the centre too.", "The shares of the highest filled and the lowest empty state are means over any states that are degenerate with them. Those within 0.3 eV can differ, since a flatter band nearby can outweigh that state.", "The rest of the states lies in shells that aren't named, such as most elements' outer s, or in no orbital, as between the atoms. Most metals' empty p shells aren't projected on, so their neighbours' counts and shares take in part of that weight.", "The empty d shell of Ca is projected on for the shares, and not for the counts.", "The d shell of Ca is wide enough to take in part of the neighbours' states, so its weight in the filled states can be too high.", "The remaining notes are on the crystal's structure and ground state.", "r²SCAN can choose the wrong magnetic order, or give one to a crystal that really has none."], "caution": "The crystal's structure or ground state is in some doubt; see the notes after the results.", "structure": {"cell": {"a": 6.878, "b": 11.918, "c": 6.876, "beta": 109.46}, "sites": [["Ca", "2a", 0, 0, 0], ["Ca", "4g", 0, 0.333, 0], ["Ca", "4h", 0, 0.1665, 0.5], ["Mn", "2d", 0, 0.5, 0.5], ["S", "4i", 0.2593, 0, 0.7417], ["S", "8j", 0.2425, 0.3387, 0.7438]], "relaxed_in": "r²SCAN", "starting_structure": "a calculated one from the Alexandria database"}, "values": {"filled_shells": {"Mn 3d": {"electrons_per_atom": 5.3, "centre_eV": -2.36, "lower_mark_eV": -3.2, "upper_mark_eV": -0.6}, "S 3p": {"electrons_per_atom": 5.4, "centre_eV": -1.85, "lower_mark_eV": -3.1, "upper_mark_eV": -0.8}}, "shares_within_0.3_eV_of_the_valence_band_top_percent": {"S 3p": 62, "Mn 3d": 28, "Ca 3d": 6, "the rest": 4}, "shares_within_0.3_eV_of_the_conduction_band_bottom_percent": {"Ca 3d": 60, "Mn 3d": 30, "S 3p": 2, "the rest": 7}, "shares_of_the_highest_filled_state_percent": {"S 3p": 67, "Mn 3d": 25, "Ca 3d": 5, "the rest": 3}, "shares_of_the_lowest_empty_state_percent": {"Ca 3d": 69, "Mn 3d": 23, "S 3p": 1, "the rest": 7}}, "ground_state": {"method": "r²SCAN", "program": "our DFT code", "energy_above_hull_meV_per_atom": 38, "magnetic_order": "antiferromagnetic"}, "notes_on_the_results": {"notes": ["The remaining notes are on the crystal's structure and ground state.", "Without a U, the gap in r²SCAN of a compound with moments on an open d shell can be several times too narrow."]}, "run_times": {"this_property": ["Our DFT code, r²SCAN single point with density of states, 2 runs (24 atoms, 75 k-points, 500-point k-mesh for the density of states, spin-polarised): 89 s each on 16 vCPUs (AMD EPYC).", "Of these, the runs added for the analysis of the shells (methods run: r²SCAN) used 24 vCPU-minutes.", "Of these, the runs added for the analysis of the band edges (methods run: r²SCAN) used 24 vCPU-minutes.", "A calculation may also rest on runs that weren't added for it."]}}